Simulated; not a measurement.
{"formula": "FrAs4O6At", "space_group": "P6/mmm", "property": "relaxed structure and formation energy", "method": {"name": "r²SCAN+rVV10", "program": "our DFT code", "known_error": "On compounds with a large volume per atom in our tests, it missed measured formation enthalpies by 0.06 eV per atom and volumes by 1.7% on average."}, "notes": ["A learned potential took the relaxation's first steps, and DFT finished it. No distortion of lower symmetry was looked for, except any that an order of spins or orbitals brings, so the crystal may be unstable against one.", "The values with spin–orbit coupling rest on a further run, with no atom moved. All the others leave it out. In our tests on six compounds, our DFT code and VASP differed by 0.01 eV per atom on average in the coupling's effect on the formation energy.", "The hull is built from a list of measured and predicted phases of these elements, in the same method. Most of those were relaxed by a learned potential and then loosely by DFT, which in a few left the potential's cell as it was.", "Our list of phases has no other structure of this formula, so none was compared.", "Nearly all the compounds of At and Fr from which the hull is built are copies of like elements' compounds, so a missing competing phase is likelier than usual.", "Spin–orbit coupling, left out unless a result names it, is strong in At. In our r²SCAN tests it raised four astatides' formation energies by 0.2 eV per At atom, lowered KAtF₄'s by as much, and narrowed the astatides' gaps by up to 0.9 eV.", "Astatine and francium have no stable isotopes, so this crystal is radioactive.", "The gap in r²SCAN+rVV10 is typically 20 to 30% too narrow, by our tests.", "With spin–orbit coupling a gap in r²SCAN+rVV10 is usually too narrow, so it needn't be nearer the real one than the gap without."], "values": {"formation_energy_eV_per_atom": -1.381, "energy_above_hull_meV_per_atom": 0, "band_gap_eV": 2.62, "gap_is_direct": false, "least_direct_gap_eV": 3.2, "density_g_per_cm3": 5.66, "volume_Å3_per_atom": 20.26, "magnetic_order": "none", "formation_energy_with_spin_orbit_eV_per_atom": -1.365, "band_gap_with_spin_orbit_eV": 2.37, "least_direct_gap_with_spin_orbit_eV": 2.87, "dimensions_of_bonding": 3, "is_polar": false, "nearest_neighbours_Å": {"As–O": 1.81, "Fr–O": 3.33, "As–At": 3.66}, "neighbours": {"Fr": "12 O at 3.33 Å and 2 At at 4.98 Å [12 more O at 5.02 Å]", "As": "3 O at 1.81 Å [AsO₃ trigonal pyramid]", "O": "2 As at 1.81 Å (115° apart) and 2 Fr at 3.33 Å", "At": "12 As at 3.66 Å and 2 Fr at 4.98 Å"}, "shortest_distances_of_other_pairs_Å": {"Fr–As": 4.27}, "lowest_mixture_of_other_formulas": [{"formula": "As2O3", "space_group": "P2_1/c", "share_of_atoms": 0.833, "formation_energy_eV_per_atom": -1.299, "structure_is_from": "the Materials Project"}, {"formula": "FrAt", "space_group": "Pm-3m", "share_of_atoms": 0.167, "formation_energy_eV_per_atom": -1.557, "structure_is_by_analogy": true}], "energy_above_that_mixture_meV_per_atom": -39}, "structure": {"cell": {"a": 5.308, "c": 9.965}, "sites": [["Fr", "1a", 0, 0, 0], ["As", "4h", "1/3", "2/3", 0.299], ["O", "6i", 0.5, 0, 0.2016], ["At", "1b", 0, 0, 0.5]], "relaxed_in": "r²SCAN+rVV10", "before_relaxation": {"source": "a guess, made by putting other elements into another crystal's structure, with its cell estimated from like compounds, by learned potentials and a fit to DFT's volumes", "space_group": "P6/mmm", "cell": {"a": 5.35, "c": 10.197}, "sites": [["Fr", "1a", 0, 0, 0], ["As", "4h", "1/3", "2/3", 0.293], ["O", "6i", 0.5, 0, 0.197], ["At", "1b", 0, 0, 0.5]]}}, "notes_on_the_results": {"notes": ["Through its 3 O, As shares corners with 3 As (As–O–As 115°). That count leaves out Fr and At.", "The formation energy is relative to bcc Fr (a calculated form, as the solid has never been made), grey As, O₂ molecules and solid At₂ (a calculated form, as the solid has never been made).", "The relaxed crystal is itself among the listed phases, one built by analogy with a form of CsAs₄O₆I.", "No moments survive from a start with parallel spins.", "The band gap is indirect, from L to Γ. The least direct gap lies at M."]}, "run_times": {"relaxation_and_ground_state": ["The learned potential PET-MAD, first guess at the structure, which DFT may not use (12 atoms): 13 s on 4 vCPUs (Intel Xeon).", "Our DFT code, r²SCAN+rVV10 single point, 2 runs (12 atoms): 18 s (32 k-points) and 35 s (75 k-points, spin-polarised) on 4 vCPUs (Intel Xeon).", "Our DFT code, r²SCAN+rVV10 relaxation (12 atoms, 75 k-points, 11 steps): 2.3 min on 4 vCPUs (Intel Xeon).", "Our DFT code, r²SCAN+rVV10 relaxation (12 atoms, 196 k-points, 2 steps): 8 s on 16 vCPUs (AMD EPYC).", "Our DFT code, r²SCAN+rVV10 single point with band energies (12 atoms, 75 k-points, bands at 49 k-points): 8 s on 16 vCPUs (Intel Xeon).", "Our DFT code, r²SCAN+rVV10 single point with band energies (12 atoms, 75 k-points, bands at 22 k-points): 28 s on 4 vCPUs (Intel Xeon).", "Our DFT code, r²SCAN+rVV10+SOC single point with band energies, 2 runs (12 atoms, 32 k-points): 42 s (bands at 10 k-points) and 3.0 min (with a search for the band edges over many further k-points) on 16 vCPUs (Intel Xeon).", "Together these used 79 vCPU-minutes."]}}